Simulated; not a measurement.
{"series": "Non-metal atoms through graphene with a single C vacancy whose 3 rim atoms are replaced by N", "what_changes": "the atom", "about": "These values are gathered from the members' own records, and the series may have further members that aren't given here. A pair of members is compared in the methods that have both. The methods disagree on it if two put it in opposite orders, each by more than any stated margin, and it's otherwise too close to tell if one is within that margin. Signs are counted likewise. A percentage is null where the mean size is within the margin. Agreement between methods doesn't show that they're right.", "quantities": [{"quantity": "the barrier for one neutral atom to pass through, from where it lands on the upper face (0 where it falls into the opening; a low one can hide a deep trap, as it leaves out the energy to get away), in eV", "methods_and_checks": ["Plane-wave PAW DFT in VASP 6.6.1, on a neutral, free-standing sheet. r²SCAN+rVV10 (in TaS₂ and NbS₂, rev-vdW-DF2) relaxed the minima and paths, which the learned potential PET-MAD-S 1.6 proposed, and the other functionals are single points at its structures. Energies are static, with no zero-point terms. This kind missed its only measured barrier: r²SCAN+rVV10 gives 4.2 eV for H through flat graphene, four times the 1.0 eV that one lab infers for it (Sun et al., arXiv:1912.09220), perhaps of another process. H's binding to graphene is within 3% of a value inferred from its lifetime on graphite, and Si's bond in graphene's vacancy within 4% of its imaged length. Six of seven observed sites or moments are right. The exception is H on h-BN, which is seen on B in a thin film, and here rests unbonded. Nothing is checked for the chalcogenides, or for a barrier at a defect. The search can miss a lower path or minimum. Two random cases that were searched again, harder and from another seed, gave the same within 1 meV, which is too few to say how often. The cell's size is still untested for atoms. The other functionals are at the main one's lattice constant, so part of their spread is strain. In graphene and h-BN, RPBE gains about 0.8 eV for each Å by which the sheet's bonds lengthen in all, which can be most of a low barrier, and rev-vdW-DF2 a third of that. "], "members": [{"member": "H", "note": "From above the atom relaxes as far as it does from below, so no barrier was found on the way in. What holds it back is the depth of its minimum. In r²SCAN+rVV10 the opening holds the atom 4.0 eV more tightly than the perfect sheet's face does, so getting away costs more than passing.", "r²SCAN+rVV10": 0.0}, {"member": "C", "note": "From above the atom relaxes as far as it does from below, so no barrier was found on the way in. What holds it back is the depth of its minimum. In r²SCAN+rVV10 the opening holds the atom 6.4 eV more tightly than the perfect sheet's face does, so getting away costs more than passing. The guest is one of the sheet's own elements, so it can fill an empty site, or change places with one of the sheet's atoms. Only its own passage was searched, and such an exchange may be far easier, so no rate is given.", "r²SCAN+rVV10": 0.0}, {"member": "N", "note": "In r²SCAN+rVV10 the opening holds the atom 2.2 eV more tightly than the perfect sheet's face does, so getting away costs more than passing. The guest is one of the sheet's own elements, so it can fill an empty site, or change places with one of the sheet's atoms. Only its own passage was searched, and such an exchange may be far easier, so no rate is given.", "r²SCAN+rVV10": 1.73, "HSE06+D3(BJ)": 1.73, "rev-vdW-DF2": 1.75, "RPBE+D3(0)": 1.8}, {"member": "O", "r²SCAN+rVV10": 2.49, "HSE06+D3(BJ)": 2.49, "rev-vdW-DF2": 2.43, "RPBE+D3(0)": 2.44}, {"member": "F", "note": "In r²SCAN+rVV10 the top lies 1.4 eV over the free atom, so a landed atom leaves the sheet more easily than it passes, unless leaving has as high a barrier, which wasn't calculated.", "r²SCAN+rVV10": 3.93, "HSE06+D3(BJ)": 3.96, "rev-vdW-DF2": 3.86, "RPBE+D3(0)": 4.07}, {"member": "Si", "note": "In r²SCAN+rVV10 the top lies 3.6 eV under the free atom, so the barrier and any rate are only those of moving between two bound sites, and not of getting free. In r²SCAN+rVV10 the opening holds the atom 6.2 eV more tightly than the perfect sheet's face does, so getting away costs more than passing.", "r²SCAN+rVV10": 3.18, "HSE06+D3(BJ)": 3.14, "rev-vdW-DF2": 3.5, "RPBE+D3(0)": 3.77}, {"member": "S", "note": "In r²SCAN+rVV10 the top lies 0.9 eV over the free atom, so a landed atom leaves the sheet more easily than it passes, unless leaving has as high a barrier, which wasn't calculated.", "r²SCAN+rVV10": 3.05, "HSE06+D3(BJ)": 3.29, "rev-vdW-DF2": 2.94, "RPBE+D3(0)": 2.96}, {"member": "Cl", "note": "In r²SCAN+rVV10 the top lies 4.3 eV over the free atom, so a landed atom leaves the sheet more easily than it passes, unless leaving has as high a barrier, which wasn't calculated.", "r²SCAN+rVV10": 5.65, "HSE06+D3(BJ)": 5.79, "rev-vdW-DF2": 5.38, "RPBE+D3(0)": 5.51}, {"member": "Se", "note": "In r²SCAN+rVV10 the top lies 2.0 eV over the free atom, so a landed atom leaves the sheet more easily than it passes, unless leaving has as high a barrier, which wasn't calculated.", "r²SCAN+rVV10": 3.61, "HSE06+D3(BJ)": 3.75, "rev-vdW-DF2": 3.56, "RPBE+D3(0)": 3.48}, {"member": "Br", "note": "In r²SCAN+rVV10 the top lies 5.4 eV over the free atom, so a landed atom leaves the sheet more easily than it passes, unless leaving has as high a barrier, which wasn't calculated.", "r²SCAN+rVV10": 6.43, "HSE06+D3(BJ)": 6.57, "rev-vdW-DF2": 6.06, "RPBE+D3(0)": 6.25}], "agreement": {"margin": 0.1, "all methods": {"on_each_member's_sign": {"agree": 8, "disagree": 0}, "on_each_pair's_order": {"agree": 26, "disagree": 2}}, "HSE06+D3(BJ) against r²SCAN+rVV10": {"on_each_member's_sign": {"agree": 8, "disagree": 0}, "on_each_pair's_order": {"agree": 27, "disagree": 1}, "mean_difference": 0.0813, "mean_absolute_difference_as_percent_of_the_mean_size": 2.4, "mean_absolute_difference_in_changes_between_members_as_percent_of_their_mean_size": 6.2}, "rev-vdW-DF2 against r²SCAN+rVV10": {"on_each_member's_sign": {"agree": 8, "disagree": 0}, "on_each_pair's_order": {"agree": 27, "disagree": 0, "too_close_to_tell": 1}, "mean_difference": -0.0738, "mean_absolute_difference_as_percent_of_the_mean_size": 4.2, "mean_absolute_difference_in_changes_between_members_as_percent_of_their_mean_size": 12.5}, "RPBE+D3(0) against r²SCAN+rVV10": {"on_each_member's_sign": {"agree": 8, "disagree": 0}, "on_each_pair's_order": {"agree": 27, "disagree": 1}, "mean_difference": 0.0262, "mean_absolute_difference_as_percent_of_the_mean_size": 4.6, "mean_absolute_difference_in_changes_between_members_as_percent_of_their_mean_size": 14.4}}}, {"quantity": "the atom's binding energy in the deepest minimum that was found at the opening with the sheet's atoms in their places, from the free atom (positive where it binds), in eV", "methods_and_checks": ["Plane-wave PAW DFT in VASP 6.6.1, on a neutral, free-standing sheet. r²SCAN+rVV10 (in TaS₂ and NbS₂, rev-vdW-DF2) relaxed the minima and paths, which the learned potential PET-MAD-S 1.6 proposed, and the other functionals are single points at its structures. Energies are static, with no zero-point terms. This kind missed its only measured barrier: r²SCAN+rVV10 gives 4.2 eV for H through flat graphene, four times the 1.0 eV that one lab infers for it (Sun et al., arXiv:1912.09220), perhaps of another process. H's binding to graphene is within 3% of a value inferred from its lifetime on graphite, and Si's bond in graphene's vacancy within 4% of its imaged length. Six of seven observed sites or moments are right. The exception is H on h-BN, which is seen on B in a thin film, and here rests unbonded. Nothing is checked for the chalcogenides, or for a barrier at a defect. The search can miss a lower path or minimum. Two random cases that were searched again, harder and from another seed, gave the same within 1 meV, which is too few to say how often. The cell's size is still untested for atoms. The other functionals are at the main one's lattice constant, so part of their spread is strain. In graphene and h-BN, RPBE gains about 0.8 eV for each Å by which the sheet's bonds lengthen in all, which can be most of a low barrier, and rev-vdW-DF2 a third of that. "], "members": [{"member": "H", "r²SCAN+rVV10": 4.83, "HSE06+D3(BJ)": 4.9, "rev-vdW-DF2": 4.85, "RPBE+D3(0)": 4.61}, {"member": "C", "r²SCAN+rVV10": 7.38, "HSE06+D3(BJ)": 7.46, "rev-vdW-DF2": 7.72, "RPBE+D3(0)": 7.13}, {"member": "N", "r²SCAN+rVV10": 2.62, "HSE06+D3(BJ)": 2.53, "rev-vdW-DF2": 3.32, "RPBE+D3(0)": 2.95}, {"member": "O", "r²SCAN+rVV10": 2.89, "HSE06+D3(BJ)": 2.68, "rev-vdW-DF2": 3.3, "RPBE+D3(0)": 2.96}, {"member": "F", "r²SCAN+rVV10": 2.51, "HSE06+D3(BJ)": 2.41, "rev-vdW-DF2": 2.83, "RPBE+D3(0)": 2.48}, {"member": "Si", "r²SCAN+rVV10": 6.75, "HSE06+D3(BJ)": 6.74, "rev-vdW-DF2": 6.73, "RPBE+D3(0)": 6.03}, {"member": "S", "r²SCAN+rVV10": 2.14, "HSE06+D3(BJ)": 2.18, "rev-vdW-DF2": 2.44, "RPBE+D3(0)": 1.94}, {"member": "Cl", "r²SCAN+rVV10": 1.34, "HSE06+D3(BJ)": 1.33, "rev-vdW-DF2": 1.52, "RPBE+D3(0)": 1.32}, {"member": "Se", "r²SCAN+rVV10": 1.66, "HSE06+D3(BJ)": 1.6, "rev-vdW-DF2": 1.94, "RPBE+D3(0)": 1.49}, {"member": "Br", "r²SCAN+rVV10": 1.0, "HSE06+D3(BJ)": 0.95, "rev-vdW-DF2": 1.16, "RPBE+D3(0)": 0.97}], "agreement": {"margin": 0.1, "all methods": {"on_each_member's_sign": {"agree": 10, "disagree": 0}, "on_each_pair's_order": {"agree": 44, "disagree": 0, "too_close_to_tell": 1}}, "HSE06+D3(BJ) against r²SCAN+rVV10": {"on_each_member's_sign": {"agree": 10, "disagree": 0}, "on_each_pair's_order": {"agree": 45, "disagree": 0}, "mean_difference": -0.034, "mean_absolute_difference_as_percent_of_the_mean_size": 2.2, "mean_absolute_difference_in_changes_between_members_as_percent_of_their_mean_size": 4.1}, "rev-vdW-DF2 against r²SCAN+rVV10": {"on_each_member's_sign": {"agree": 10, "disagree": 0}, "on_each_pair's_order": {"agree": 44, "disagree": 0, "too_close_to_tell": 1}, "mean_difference": 0.269, "mean_absolute_difference_as_percent_of_the_mean_size": 8.2, "mean_absolute_difference_in_changes_between_members_as_percent_of_their_mean_size": 9.3}, "RPBE+D3(0) against r²SCAN+rVV10": {"on_each_member's_sign": {"agree": 10, "disagree": 0}, "on_each_pair's_order": {"agree": 44, "disagree": 0, "too_close_to_tell": 1}, "mean_difference": -0.124, "mean_absolute_difference_as_percent_of_the_mean_size": 6.2, "mean_absolute_difference_in_changes_between_members_as_percent_of_their_mean_size": 11.8}}}]}